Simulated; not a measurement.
{"formula": "CsCaCrF6", "space_group": "Imma", "property": "electric field gradients and quadrupole couplings", "method": {"name": "r²SCAN+U (U = 1 eV on Cr)", "program": "dft", "known_error": "In our tests on 74 crystals, none a known magnet or with a U, 83 quadrupole couplings lay typically 10% from the measured ones, but small ones can be far off, and in four salts with nearly degenerate d orbitals Fe's Mössbauer splittings were mostly 1.6 to 3 times too large."}, "notes": ["The gradients are for atoms at rest. Vzz is the tensor's principal value of largest size. A coupling is the size of eQVzz/h, for the isotope's tabulated quadrupole moment Q (Stone, IAEA, INDC(NDS)-0833, 2021). A site's number counts its element's sites in the structure's order.", "The gradients are those of the magnetic state, whose order, uneven filling of the orbitals or slight distortion can give a site a gradient or an asymmetry that the structure's symmetry forbids. Where it makes a site's atoms differ, the largest is given. An NQR line leaves out the hyperfine field of that order, which would split it.", "The remaining notes are on the crystal's structure and ground state.", "In our tests on five chlorides and bromides, the gap in r²SCAN with a U was up to 1.5 eV too narrow. We have tested no fluoride, whose gap may be several eV too narrow.", "r²SCAN+U can choose the wrong magnetic order, or give one to a crystal that really has none."], "values": {"sites": {"Cs": {"Vzz_1e21_V_per_m2": -1.7, "asymmetry": 0.27, "isotope": "133Cs", "quadrupole_coupling_size_MHz": 0.141, "highest_NQR_line_MHz": 0.03}, "Ca": {"Vzz_1e21_V_per_m2": 3.37, "asymmetry": 0.46, "Vzz_axis": "at 86° to its shortest bond (to F)", "isotope": "43Ca", "quadrupole_coupling_size_MHz": 3.33, "highest_NQR_line_MHz": 0.697}, "Cr": {"Vzz_1e21_V_per_m2": 3.42, "asymmetry": 0.02, "isotope": "53Cr", "quadrupole_coupling_size_MHz": 12.4, "highest_NQR_line_MHz": 6.21}, "F1": {"Vzz_1e21_V_per_m2": 12.7, "asymmetry": 0.1}, "F2": {"Vzz_1e21_V_per_m2": -0.69, "asymmetry": 0.05}, "F3": {"Vzz_1e21_V_per_m2": 7.64, "asymmetry": 0.24}}}, "structure": {"cell": {"a": 7.591, "b": 7.841, "c": 10.49}, "sites": [["Cs", "4e", 0, 0.25, 0.6066], ["Ca", "4a", 0, 0, 0], ["Cr", "4c", 0.25, 0.25, 0.25], ["F", "4e", 0, 0.25, 0.2712], ["F", "4e", 0, 0.25, 0.9018], ["F", "16j", 0.2329, 0.0789, 0.1223]], "relaxed_in": "r²SCAN+U (U = 1 eV on Cr)", "starting_structure": "a calculated one from the Alexandria database"}, "ground_state": {"method": "r²SCAN+U", "program": "dft", "energy_above_hull_meV_per_atom": 14, "magnetic_order": "antiferromagnetic"}, "run_times": {"this_property": ["r²SCAN+U single point with electric field gradients (18 atoms, 5×5×5 k-mesh, spin-polarised): 39 s on 16 vCPUs (Intel Xeon)."]}}